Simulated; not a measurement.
{"formula": "BaF3", "space_group": "R-3m", "property": "Bader charges", "method": {"name": "r²SCAN, with Bader's analysis of the density", "program": "our DFT code", "known_error": "In our tests on over 100 crystals, our DFT code's and VASP's mean charges of an element differed by 0.01 e in the median, and by about 0.3 e at most, in perchlorates, where our DFT code's match a calculation with all the electrons."}, "notes": ["Sites are numbered by element in the order of the structure's list, and are given only where an element's atoms differ by 0.05 e or more.", "A Bader charge is not an oxidation state: in a salt it's usually smaller, and in an alloy it also counts how the atoms share the space.", "Our own script averages the atoms' charges, and gives any maximum of the density on a bond between two like atoms of a non-metal or metalloid to those atoms.", "The remaining notes are on the crystal's structure and ground state.", "Where the moments lie on non-metals, the gap in r²SCAN can be far narrower than a hybrid functional's.", "r²SCAN can choose the wrong magnetic order, or give one to a crystal that really has none."], "caution": "The crystal's structure or ground state is in some doubt; see the notes after the results.", "structure": {"cell": {"a": 4.618, "c": 9.786}, "sites": [["Ba", "3a", 0, 0, 0], ["F", "3b", 0, 0, 0.5], ["F", "6c", 0, 0, 0.2732]], "relaxed_in": "r²SCAN", "starting_structure": "a calculated one from the Materials Project"}, "values": {"mean_charges_e": {"Ba": 1.75, "F": -0.58}, "charges_of_unlike_sites_e": {"F1": -0.36, "F2": -0.69}, "mean_basin_volumes_Å3": {"Ba": 22.0, "F": 12.8}}, "ground_state": {"method": "r²SCAN", "program": "our DFT code", "energy_above_hull_meV_per_atom": 13, "magnetic_order": "antiferromagnetic", "kind_of_order_is_decided_in_this_method": false}, "notes_on_the_results": {"notes": ["The remaining notes are on the crystal's structure and ground state.", "The crystal's relaxation began in space group I4/mmm with 4 atoms in the primitive cell, and didn't keep that symmetry.", "The magnetic order is undecided, since the lowest states are too close to rank with confidence.", "The gap depends on the order: in r²SCAN and on the same k-points, another state, with a net moment of 1.0 μB per formula unit, has a gap that is 0.25 eV narrower."]}, "run_times": {"this_property": ["Our DFT code, r²SCAN single point with Bader charges (8 atoms, 2,048 k-points, spin-polarised): 40 s on 16 vCPUs (AMD EPYC)."]}}